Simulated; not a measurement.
{"formula": "Ca2CoIr3Ge4", "space_group": "P-4m2", "property": "relaxed structure and formation energy", "method": {"name": "r²SCAN", "program": "dft", "known_error": "On magnetic metals in our tests, it missed measured formation enthalpies by 0.08 eV per atom and volumes by 2% on average. Its competing phases and elements may have used any of our builds. Put on one zero, their energies agreed within 0.13 meV per atom in nine of ten, but about one magnetic run in fifty ended in another state."}, "notes": ["A learned potential took the relaxation's first steps, and DFT finished it. No distortion of lower symmetry was looked for, except any that an order of spins or orbitals brings, so the crystal may be unstable against one.", "The values with spin–orbit coupling rest on a further run, with no atom moved and the spins started along c. All the others leave it out.", "The hull is built from a list of measured and predicted phases of these elements, in the same method. Most of those were relaxed by a learned potential and then loosely by DFT, which in a few left the potential's cell as it was.", "In our tests the cohesive energies of 22 transition metals missed by 0.4 eV per atom on average, and a compound carries its elements' errors in proportion.", "The states at the Fermi level are averaged over about 0.1 eV.", "A label such as Ir1 counts that element's sites, in the structure's order.", "Our list of phases has no other structure of this formula, so none was compared.", "r²SCAN puts the magnetic metals Cr, Fe and Co too low in energy beside many of their compounds, so one that has been made can seem unstable, most of all where that element is among its competing phases. In our tests, the formation energies of CoSb, Co₂P, Zr₂Co, HfCo₂, FeGe, FeSi and Cr₃Si lay about 0.1 to 0.2 eV per atom above measured ones, but those of Pt's alloys with Cr or Fe (CrPt₃, FePt, FePt₃ and Fe₃Pt) lay about as far below."], "caution": "Some of these results are doubtful; see the notes after them.", "structure": {"cell": {"a": 4.148, "c": 10.222}, "sites": [["Ca", "2g", 0, 0.5, 0.2451], ["Co", "1a", 0, 0, 0], ["Ir", "1b", 0.5, 0.5, 0], ["Ir", "2g", 0, 0.5, 0.6319], ["Ge", "1c", 0.5, 0.5, 0.5], ["Ge", "1d", 0, 0, 0.5], ["Ge", "2g", 0, 0.5, 0.8755]], "relaxed_in": "r²SCAN", "before_relaxation": {"source": "a calculated one from the Alexandria database", "space_group": "P-4m2", "cell": {"a": 4.201, "c": 10.228}, "sites": [["Ca", "2g", 0, 0.5, 0.246], ["Co", "1a", 0, 0, 0], ["Ir", "1b", 0.5, 0.5, 0], ["Ir", "2g", 0, 0.5, 0.632], ["Ge", "1c", 0.5, 0.5, 0.5], ["Ge", "1d", 0, 0, 0.5], ["Ge", "2g", 0, 0.5, 0.8759]]}}, "values": {"formation_energy_eV_per_atom": -0.584, "energy_above_hull_meV_per_atom": 68, "cohesive_energy_eV_per_atom": 5.16, "band_gap_eV": 0.0, "states_at_fermi_level_per_eV_per_atom": 0.43, "unenhanced_sommerfeld_coefficient_mJ_per_K2_per_mol_of_atoms": 1.01, "density_g_per_cm3": 9.5, "volume_Å3_per_atom": 17.59, "magnetic_order": "antiferromagnetic", "kind_of_order_is_decided_in_this_method": true, "net_moment_μB_per_formula_unit": 0.0, "formation_energy_with_spin_orbit_eV_per_atom": -0.574, "band_gap_with_spin_orbit_eV": 0.0, "states_at_fermi_level_with_spin_orbit_per_eV_per_atom": 0.43, "dimensions_of_bonding": 3, "is_polar": false, "nearest_neighbours_Å": {"Co–Ge": 2.43, "Ir–Ge": 2.43, "Ca–Ge": 3.18}, "neighbours": {"Ca": "8 Ge (4 at 3.18 and 4 at 3.33 Å), 6 Ir (4 at 3.19 and 2 at 3.25 Å) and 2 Co at 3.25 Å [1 more Ge at 3.78 Å]", "Co": "4 Ge at 2.43 Å, 4 Ir at 2.93 Å and 4 Ca at 3.25 Å", "Ir1": "4 Ge at 2.43 Å, 4 Co at 2.93 Å and 4 Ca at 3.25 Å", "Ir2": "5 Ge (4 at 2.47 and 1 at 2.49 Å) and 4 Ca at 3.19 Å", "Ge1 and Ge2": "4 Ir at 2.47 Å, 4 Ge at 2.93 Å and 4 Ca at 3.33 Å [distorted cuboctahedron]", "Ge3": "2 Co at 2.43 Å, 3 Ir (2 at 2.43 and 1 at 2.49 Å) and 4 Ca at 3.18 Å [1 more Ca at 3.78 Å]"}, "shortest_distances_of_other_pairs_Å": {"Ir–Ir": 3.98}, "lowest_mixture_of_other_formulas": [{"formula": "CaIr2Ge2", "space_group": "I4/mmm", "share_of_atoms": 0.75, "formation_energy_eV_per_atom": -0.736, "structure_is_from": "the Materials Project"}, {"formula": "CaCo2Ge2", "space_group": "I4/mmm", "share_of_atoms": 0.25, "formation_energy_eV_per_atom": -0.398, "structure_is_from": "the Materials Project"}], "energy_above_that_mixture_meV_per_atom": 68}, "notes_on_the_results": {"notes": ["The formation energy is relative to fcc Ca, ferromagnetic fcc Co (lower in r²SCAN than its usual form), fcc Ir and diamond Ge.", "Only some starts reach its moments, and DFT often gives such a metal moments that the real one lacks, so this one's may not be real.", "In its magnetic order, a distortion strains the crystal by up to 0.3% and shifts atoms by up to 0.01 Å, which is averaged out in the structure that is given."]}, "run_times": {"relaxation_and_ground_state": ["The learned potential PET-OMat, first guess at the structure, which DFT may not use (10 atoms): 17 s on 4 vCPUs (AMD EPYC).", "r²SCAN single point, 12 runs: from 10 s (10 atoms, 216 k-points, light settings) to 1.7 min (20 atoms, 98 k-points, spin-polarised, light settings) on 4 vCPUs (AMD EPYC), summing to 5.6 min.", "r²SCAN single point, 6 runs (spin-polarised): from 20 s (20 atoms, 108 k-points, light settings) to 2.0 min (20 atoms, 288 k-points) on 16 vCPUs (AMD EPYC), summing to 5.5 min.", "r²SCAN relaxation, 5 runs: from 13 s (10 atoms, 256 k-points, 5 steps) to 68 s (20 atoms, 120 k-points, spin-polarised, 5 steps) on 16 vCPUs (AMD EPYC), summing to 2.6 min.", "r²SCAN single point with band energies (20 atoms, 288 k-points, bands at 147 k-points, spin-polarised): 2.5 min on 16 vCPUs (AMD EPYC).", "r²SCAN single point with density of states (20 atoms, 72 k-points, 576-point k-mesh for the density of states, spin-polarised): 76 s on 16 vCPUs (AMD EPYC).", "r²SCAN+SOC single point with density of states (20 atoms, 72 k-points, 576-point k-mesh for the density of states): 3.1 min on 16 vCPUs (AMD EPYC).", "Together these used 4.4 vCPU-hours."]}}